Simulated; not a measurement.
{"formula": "As2Se3", "space_group": "Pnma", "property": "spin–orbit splittings at the band edges", "method": {"name": "r²SCAN with spin–orbit coupling", "program": "dft", "known_error": "In our tests on 11 semiconductors with no atom heavier than tellurium, r²SCAN's split-off energies were typically 5% under the measured ones (in Carrier and Wei, arXiv:cond-mat/0403409), while its gaps are usually too narrow, and its spin splittings have had only one test against measurement (Sakano et al., arXiv:1205.3005)."}, "notes": ["The bands, and so the gap, were made self-consistent with spin–orbit coupling, with no atom moved.", "The crystal has an inversion, which with time reversal keeps every level twofold, so no band's spins are split.", "Coordinates of k are in the reciprocal axes of the conventional cell."], "caution": "The crystal's structure or ground state is in some doubt; see the notes after the results.", "values": {"r²SCAN_gap_without_the_coupling_eV": 0.91, "r²SCAN_gap_with_the_coupling_eV": 0.89, "valence_top_at": "near k = (0, 0, 0.27)", "conduction_bottom_at": "near k = (0.33, 0, 0.42)", "valence_spin_splitting_meV": 0, "valence_spin_splitting_coefficient_α_eV_Å": 0, "conduction_spin_splitting_meV": 0, "conduction_spin_splitting_coefficient_α_eV_Å": 0}, "measured": ["Measured on As2Se3 (amorphous): optical gap 1.76 eV (Tauc plot).", "Measured on As2Se3 (amorphous): optical gap 1.76 eV (298 K, Tauc gap).", "Measured on As2Se3 (phase not stated): optical gap 1.78 eV (single crystal, 298 K, photon energy where absorption coefficient is 100 cm-1)."], "structure": {"cell": {"a": 11.735, "b": 3.711, "c": 11.447}, "sites": [["As", "4c", 0.0521, 0.25, 0.1738], ["As", "4c", 0.3696, 0.25, 0.9599], ["Se", "4c", 0.0564, 0.25, 0.6239], ["Se", "4c", 0.2081, 0.25, 0.313], ["Se", "4c", 0.3675, 0.25, 0.5557]], "relaxed_in": "r²SCAN+rVV10", "starting_structure": "a calculated one from the Open Quantum Materials Database"}, "ground_state": {"method": "r²SCAN+rVV10", "program": "dft", "energy_above_hull_meV_per_atom": 34, "magnetic_order": "none"}, "notes_on_the_results": {"notes": ["Without the coupling, neither edge is a threefold level that lies clear of the other bands, so no split-off energy is given.", "The remaining notes are on the crystal's structure and ground state.", "The crystal lies 34 meV per atom above another structure of this formula, a measured one (COD 9011471) in space group P2_1/c, whose strongest bonds, judged by their lengths, form layers.", "At its size, the gap in r²SCAN+rVV10 is typically 20 to 40% too narrow, by our tests, and can be under half the real one."]}, "run_times": {"this_property": ["r²SCAN single point, 2 runs (20 atoms): 15 s (16 k-points) and 38 s (90 k-points) on 4 vCPUs (AMD EPYC).", "r²SCAN single point with band energies, 3 runs (20 atoms, 48 k-points): from 15 s (bands at 15 k-points) to 61 s (bands at 89 k-points) on 16 vCPUs, summing to 93 s.", "r²SCAN+SOC single point with band energies (20 atoms, 32 k-points, with a search for the band edges over many further k-points): 47 s on 16 vCPUs (AMD EPYC).", "Together these used 41 vCPU-minutes."]}}